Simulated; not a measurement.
{"material": "amorphous Ta₅₄Mg₃₇Hf₉ oxide", "nominal_atomic_percent": {"Hf": 3.1, "Mg": 12.76, "O": 65.52, "Ta": 18.62}, "how_its_cells_were_made": "The learned potential PET-MAD-S 1.6 cooled 6 melts of about 97 atoms (starting temperature 4200 to 4400 K) at 92 to 97 K/ps, with its pressure corrected to DFT's, to 45% of their starting temperature, and then to 300 K in a few ps. VASP, in r²SCAN+rVV10 without spin, then relaxed each glass's atoms and volume at 0 K. Springs kept the hot anions from pairing. So fast a quench leaves more disorder than a real glass has, and the composition may really crystallise or unmix.", "cell": "Number 2 of 6. One cell's values scatter about the glass's.", "atoms_in_the_cell": {"Hf": 3, "Mg": 12, "O": 63, "Ta": 18}, "structure": {"method": "A learned potential's quench, last relaxed in r²SCAN+rVV10 by our DFT code.", "cubic_cell_side_angstrom": 10.766, "positions_angstrom": {"Hf": [[3.67, 10.59, 10.07], [6.55, 5.91, 4.9], [4.1, 7.36, 7.08]], "Mg": [[9.03, 5.88, 6.27], [5.12, 4.01, 2.18], [10.27, 9.21, 6.36], [0.36, 9.09, 9.6], [1.91, 8.47, 1.26], [2.78, 1.65, 1.66], [4.22, 10.17, 2.74], [9.02, 3.73, 8.93], [8.12, 1.08, 7.0], [3.88, 4.38, 5.74], [6.1, 0.92, 1.71], [9.07, 4.28, 3.17]], "O": [[1.09, 2.42, 7.67], [5.4, 0.77, 9.4], [10.35, 2.58, 9.78], [9.55, 5.39, 10.65], [5.45, 5.51, 6.68], [2.06, 3.92, 5.11], [1.99, 9.6, 10.49], [1.31, 9.32, 5.46], [7.37, 4.15, 10.08], [2.42, 0.22, 3.01], [6.4, 6.42, 10.19], [7.63, 1.05, 0.33], [4.35, 7.46, 5.09], [6.28, 0.16, 6.81], [3.86, 10.64, 5.69], [9.86, 10.59, 4.79], [7.33, 1.63, 5.08], [4.91, 4.99, 4.0], [2.86, 8.79, 7.58], [8.99, 8.23, 3.91], [6.02, 9.57, 1.86], [2.53, 6.74, 0.11], [1.41, 1.09, 5.42], [2.09, 1.58, 10.6], [7.85, 2.15, 8.54], [5.75, 8.32, 7.67], [0.52, 10.4, 7.93], [10.32, 0.05, 10.43], [4.17, 0.43, 1.07], [4.37, 6.2, 8.86], [7.34, 4.68, 2.07], [2.83, 0.66, 8.33], [10.48, 7.21, 6.51], [0.17, 7.55, 0.71], [6.23, 7.24, 3.35], [1.09, 4.63, 1.25], [8.98, 9.41, 1.51], [6.58, 9.5, 4.64], [3.58, 8.33, 2.35], [5.17, 1.04, 3.46], [2.6, 5.97, 6.75], [7.9, 0.17, 2.95], [0.73, 8.78, 2.89], [8.77, 2.41, 2.48], [10.4, 5.84, 3.04], [0.5, 7.22, 8.98], [1.16, 4.87, 9.05], [5.63, 2.7, 0.81], [5.38, 3.54, 8.72], [2.42, 6.05, 3.41], [9.62, 2.14, 5.87], [10.59, 4.61, 6.76], [8.16, 4.88, 4.79], [0.04, 3.32, 3.86], [8.21, 7.2, 1.61], [4.56, 8.71, 10.35], [10.58, 0.72, 2.59], [4.74, 5.95, 1.52], [7.95, 5.16, 7.82], [8.58, 9.76, 7.16], [7.54, 7.3, 5.98], [4.72, 2.66, 5.89], [2.99, 3.36, 2.56]], "Ta": [[0.88, 6.07, 7.47], [4.16, 6.83, 3.29], [0.73, 5.83, 10.59], [6.42, 2.19, 9.85], [1.54, 4.37, 3.14], [4.39, 6.95, 10.63], [6.97, 9.11, 6.49], [7.78, 5.61, 0.57], [0.91, 10.44, 3.92], [6.2, 5.16, 8.53], [2.33, 10.46, 6.8], [9.22, 0.47, 1.18], [7.33, 8.91, 2.91], [0.79, 1.32, 9.31], [8.92, 1.4, 4.07], [0.64, 2.85, 5.94], [5.37, 1.09, 5.33], [10.0, 7.57, 2.48]]}}, "density": {"method": "The volume that VASP's r²SCAN+rVV10 gave after the learned potential's quench.", "known_error": "It was 4% from the measured density (root mean square) in 45 oxide glasses and dense films.", "g_per_cm3": 6.78}, "thermal_conductivity": {"method": "Calculated by the harmonic theory of Allen and Feldman, in r²SCAN+rVV10 without spin, by our plane-wave PAW DFT code. That relaxed the cell's atoms again at its volume, to 0.003 eV/Å, and found its force constants by perturbation theory, at 500 eV and Γ. They were interpolated to 4×4×4 wavevectors, with the long-ranged forces of the Born charges. A mode's diffusivity sums its couplings to the others by the heat flux, and we gave that sum's delta function a Gaussian's standard deviation of 1.2 meV, which is four spacings of the lower half of the modes. The modes have Bose–Einstein statistics, and the structure is frozen at every temperature. Anharmonicity, the long free paths of sound waves, any electrons' heat and a film's interfaces are left out.", "known_error": "It usually reads low, and it failed its check on films. For about 55 bulk oxide glasses at room temperature, it gave a median 0.8 of the measured value, and 0.65 to 1.1 for eight in ten. About a quarter of those were measured as diffusivities, which we multiplied by our own heat capacities. For 19 oxide and nitride films the median was 0.8 too, but that range was 0.5 to 1.6, and it predicted the changes between one laboratory's films no better than assuming none. In–Zn and In–Ga–Zn oxides read 0.45 to 0.75, and no oxide of Hf or Zr could be checked. Other temperatures are nearly unchecked, and the cold values can be much lower still, as Si₃N₄'s was at 100 K.", "cautions": ["Some of these results are doubtful; see the notes after them."], "at_300_k_w_per_m_k": 0.75, "along_x_y_and_z_at_300_k_w_per_m_k": [0.806, 0.709, 0.735], "by_temperature_w_per_m_k": {"100 K": 0.372, "150 K": 0.515, "200 K": 0.619, "250 K": 0.695, "300 K": 0.75, "400 K": 0.821, "500 K": 0.862, "600 K": 0.886}, "notes_on_the_results": {"cautions": ["In this cell, some interpolated modes away from Γ are imaginary, and are left out."]}}, "dielectric_response": {"method": "Perturbation theory in r²SCAN+rVV10 by our DFT code, on a shifted 2×2×2 mesh, with the ions' part from the harmonic modes at Γ. One soft mode can dominate that part in a cell.", "known_error": "These weren't themselves checked against measurements. In 356 oxide cells both constants were a median 2% above those of a method in VASP, whose static constant erred by about 25% against measured oxides. That one was 1.6 to 1.8 times too high for five of nine films with much La or Zr, and only 0.4 to 0.6 of the four highest measured constants, those of Nb₂O₅, SrTa₂O₆, LaLuO₃ and a bismuth borate.", "electronic_dielectric_constant": 3.84, "static_dielectric_constant": 17.7, "mean_born_charges_e": {"Hf": 4.98, "Mg": 2.25, "O": -2.28, "Ta": 5.64}}, "run_times": ["r²SCAN+rVV10 relaxation, perturbation theory with a field and Allen–Feldman sums in our DFT code (96 atoms): 533 s on 16 vCPUs (AMD EPYC)."]}